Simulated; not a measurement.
{"material": "amorphous SiO₂/largely crystalline HfO₂ with an oxide layer of 75% Lu and 25% P", "family": "dipole layers between amorphous silica and largely crystalline hafnia", "design": {"dopant": "Lu", "codopant": "P", "share": 25}, "added_cations_1e14_per_cm2": {"Lu": 5.44, "P": 1.81}, "method": "Learned potentials made this structure. NEP89 quenched the two films, and PET-MAD relaxed them, and then, with every mass set to 25 u, melted the middle of the stack at 5000 K, held it at 3200 K for 4.5 ps, cooled it to 1400 K in 9 ps and then to 100 K, and relaxed it. r²SCAN at 500 eV (PAW, Γ point, dipole correction) then relaxed it for up to 12 steps, towards 0.12 eV/Å. Atoms tagged 0 stayed where the potentials put them, and those tagged 2 moved as one body. The undoped stacks' and crystalline oxides' values were calculated beforehand in the DFT code, with the same PAW files. A threshold shift is the vacuum step of a blank, which is the same stack with a layer of HfO₂, less this stack's. In trials with P alone, no chain of bonds joined the silica to the hafnia in 3 of 16 cells. The shift of such a cell is that of two separate faces with the oxide between them, and not of a bonded gate stack.", "check_against_measurements": "This method missed its check: for six elements, differences between mean shifts were 0.32 V off, where 0.25 was allowed and predicting no change gives 0.44. That supports a large change's direction, and not its size. The other quantities are unchecked. No measured shift was compared for Lu. No measured shift was compared for P.", "limits": "There is no silicon channel, gate metal or fixed charge, and the layer was put at the interface by hand. The potentials have no explicit long-range electrostatics. PET-MAD's energies favour large dipoles more than r²SCAN's do, so it probably exaggerates differences between layers. The slab's free faces can set its gap. The melt's height is fixed by an assumed volume for each oxide, which the added thickness mostly repeats.", "note": "This is one small glass. Its step scatters from glass to glass by 0.6 to 1.2 V, depending on the layer, so only the mean of many is a prediction. A state's shares are as the DFT code divides it among the atoms, and another division would give other shares.", "zero_of_the_shifts": "The blank only adds HfO₂ to HfO₂, which should shift nothing, yet its vacuum step lies 0.26 ± 0.05 V from that of the stack with no layer, for an unknown cause. So the zero of these shifts is unsure by about that much, and those from the blank were mostly more negative than the measured ones.", "threshold_shift_of_all_cells_V": {"mean": -0.301, "standard_error": 0.088, "cells": 125, "mean_from_the_stack_with_no_layer": -0.046}, "r2SCAN": {"vacuum_step_hafnia_less_silica_eV": 0.262, "slab_gap_eV": 3.88, "highest_filled_state_shares": {"Si": 0.0, "O": 0.96, "Hf": 0.04, "Lu": 0.0, "P": 0.0}, "lowest_empty_state_shares": {"Si": 0.1, "O": 0.6, "Hf": 0.22, "Lu": 0.07, "P": 0.01}, "threshold_shift_V": -2.404, "largest_force_left_eV_per_angstrom": 0.085, "dopants": {"Lu": {"effective_coordination_number": 5.4, "oxygen_bond_angstrom": 2.222, "share_of_its_oxygens_on_Si": 0.36, "share_of_its_oxygens_on_Hf": 0.61}, "P": {"effective_coordination_number": 3.9, "oxygen_bond_angstrom": 1.535, "share_of_its_oxygens_on_Si": 0.12, "share_of_its_oxygens_on_Hf": 0.38}}, "Si_O_Si_bridges": 42, "oxygens_on_one_Si": 12, "O_O_bonds": 0}, "structure_from_the_learned_potentials": {"cell_angstrom": [10.5, 10.5, 30.0], "elements": "Si Si O O O Si O Si Si O O Si O O Si O O O O O O Si O O Si Si Si Si O O O Si O O O O Si O Si O O O O O Si O O O Si O O Si O Si O O Si O O O Si O Si O O O O O Si O Si O Hf O Hf O O O O O O O O O Hf Hf Hf Hf O O O O O O O Hf Hf Hf O O O O O Hf Hf O O O O Hf O Hf O O O Hf O Hf Hf O Hf O O Hf O O O O Hf Hf Hf O Hf O O O O O Hf O Hf O O O O Lu O O Lu O O O O O O Lu O O O O O Lu P P Lu Lu", "tags": "1101001110111000010010110100001001100010000000110111110001011111001110111111111111212121212221121122212222212222121221221212122121211121211112221111111111111111111111", "positions_angstrom": [[8.253, 1.259, 15.703], [5.672, 7.506, 9.738], [6.332, 1.3, 5.443], [2.17, 5.086, 10.132], [5.314, 8.679, 8.651], [4.929, 1.329, 6.297], [3.793, 2.14, 11.184], [7.611, 3.751, 10.737], [0.92, 1.715, 12.247], [9.841, 3.925, 7.17], [8.294, 2.477, 11.498], [8.346, 1.137, 12.467], [1.016, 3.317, 11.721], [1.359, 10.039, 5.69], [8.41, 9.022, 7.637], [3.289, 8.158, 5.87], [5.456, 6.79, 6.666], [6.018, 3.474, 10.664], [3.045, 9.826, 7.883], [9.927, 9.384, 7.208], [4.437, 6.574, 10.269], [8.284, 3.799, 7.632], [1.663, 0.728, 11.177], [1.926, 6.024, 13.369], [10.483, 0.13, 6.335], [0.571, 5.865, 14.231], [7.74, 1.018, 6.218], [6.879, 6.454, 7.361], [4.402, 2.863, 6.377], [0.426, 1.409, 7.205], [1.85, 1.919, 13.55], [3.821, 6.833, 6.649], [3.861, 0.31, 5.607], [4.661, 1.972, 14.843], [4.878, 2.099, 18.409], [8.003, 7.577, 7.032], [0.567, 2.962, 7.597], [3.082, 6.84, 8.128], [0.834, 4.158, 10.314], [7.867, 2.301, 7.204], [8.279, 9.181, 9.229], [9.19, 0.723, 5.464], [6.716, 6.516, 8.98], [3.444, 5.372, 6.023], [4.472, 10.071, 8.656], [1.948, 3.514, 7.022], [7.914, 1.001, 14.062], [4.102, 10.315, 10.183], [2.856, 9.693, 6.253], [3.7, 10.37, 12.685], [7.867, 5.123, 11.562], [3.392, 5.757, 9.304], [6.435, 8.344, 10.917], [6.233, 2.543, 17.661], [8.104, 3.951, 9.224], [0.556, 2.949, 9.215], [3.469, 4.04, 6.972], [9.995, 1.105, 12.577], [7.447, 10.14, 6.999], [8.956, 7.568, 11.266], [5.27, 2.531, 11.716], [7.588, 5.97, 14.571], [9.23, 6.0, 11.661], [9.86, 5.889, 13.129], [3.98, 4.497, 8.478], [5.157, 0.792, 7.831], [10.195, 5.278, 10.542], [8.034, 10.102, 11.803], [3.272, 0.589, 11.32], [7.414, 4.981, 6.936], [8.024, 8.804, 10.789], [0.852, 4.304, 14.862], [6.834, 6.716, 19.045], [4.788, 3.581, 12.942], [7.648, 9.506, 20.451], [2.23, 4.498, 17.423], [6.275, 0.484, 20.334], [10.206, 7.959, 17.878], [7.715, 6.562, 17.263], [0.803, 10.214, 19.466], [4.906, 6.274, 18.605], [9.439, 3.046, 20.861], [2.354, 9.636, 24.548], [9.244, 2.569, 15.922], [2.352, 2.952, 23.023], [9.787, 4.544, 19.364], [5.852, 8.201, 23.028], [1.101, 6.491, 17.333], [4.102, 6.798, 22.542], [3.529, 10.37, 19.771], [9.354, 9.632, 24.553], [7.602, 9.32, 22.735], [2.352, 1.576, 24.495], [4.4, 9.092, 17.777], [1.919, 1.539, 16.571], [4.104, 0.287, 24.12], [4.07, 8.364, 16.064], [8.583, 8.504, 16.911], [2.353, 6.826, 24.498], [0.602, 9.319, 22.732], [0.605, 6.799, 22.541], [8.946, 0.573, 20.322], [0.602, 4.069, 22.73], [5.852, 2.953, 23.023], [7.604, 0.285, 24.121], [2.35, 4.384, 24.549], [7.601, 6.8, 22.542], [9.952, 4.814, 17.34], [4.101, 1.548, 22.539], [7.603, 5.536, 24.121], [0.605, 1.548, 22.537], [9.353, 2.952, 23.022], [9.292, 8.328, 20.854], [5.854, 4.381, 24.552], [6.082, 8.065, 20.631], [4.102, 5.536, 24.123], [7.604, 1.548, 22.538], [4.262, 1.573, 20.335], [0.603, 5.535, 24.12], [9.353, 6.823, 24.495], [0.452, 1.475, 20.344], [4.103, 4.07, 22.734], [2.284, 8.131, 20.965], [9.353, 8.202, 23.027], [0.265, 2.702, 18.698], [4.106, 9.322, 22.731], [9.353, 1.572, 24.491], [5.957, 4.079, 17.089], [2.354, 8.202, 23.025], [0.713, 3.103, 16.71], [0.604, 0.287, 24.119], [2.11, 7.962, 18.43], [4.104, 5.173, 17.048], [0.567, 6.03, 19.46], [5.852, 9.63, 24.557], [0.217, 6.8, 15.493], [9.353, 4.382, 24.55], [2.344, 2.292, 20.699], [7.543, 2.116, 20.45], [8.88, 10.414, 16.342], [0.614, 8.114, 19.95], [5.854, 1.57, 24.49], [7.603, 4.07, 22.733], [5.85, 6.821, 24.498], [5.779, 2.936, 20.941], [4.013, 8.26, 19.77], [5.474, 6.788, 15.678], [6.134, 1.29, 12.223], [3.039, 0.576, 14.777], [6.016, 7.599, 13.361], [7.413, 8.382, 15.206], [6.649, 3.579, 14.617], [7.535, 8.719, 18.594], [7.574, 2.79, 18.579], [8.033, 5.345, 19.728], [2.338, 10.211, 17.916], [2.377, 9.409, 15.893], [4.855, 9.756, 14.905], [4.146, 4.349, 15.071], [6.83, 1.575, 16.478], [2.953, 6.633, 16.336], [5.791, 9.762, 13.099], [6.637, 7.14, 14.672], [5.194, 3.33, 14.489], [7.958, 4.652, 16.175], [2.537, 4.078, 13.436]]}, "structure_after_r2SCAN": {"cell_angstrom": [10.5, 10.5, 30.0], "elements": "Si Si O O O Si O Si Si O O Si O O Si O O O O O O Si O O Si Si Si Si O O O Si O O O O Si O Si O O O O O Si O O O Si O O Si O Si O O Si O O O Si O Si O O O O O Si O Si O Hf O Hf O O O O O O O O O Hf Hf Hf Hf O O O O O O O Hf Hf Hf O O O O O Hf Hf O O O O Hf O Hf O O O Hf O Hf Hf O Hf O O Hf O O O O Hf Hf Hf O Hf O O O O O Hf O Hf O O O O Lu O O Lu O O O O O O Lu O O O O O Lu P P Lu Lu", "tags": "1101001110111000010010110100001001100010000000110111110001011111001110111111111111212121212221121122212222212222121221221212122121211121211112221111111111111111111111", "positions_angstrom": [[8.211, 1.289, 15.703], [5.686, 7.514, 9.751], [6.332, 1.3, 5.443], [2.176, 5.079, 10.132], [5.314, 8.679, 8.651], [4.929, 1.329, 6.297], [3.84, 2.101, 11.164], [7.602, 3.802, 10.736], [0.907, 1.705, 12.28], [9.841, 3.925, 7.17], [8.314, 2.561, 11.509], [8.284, 1.185, 12.44], [1.037, 3.292, 11.71], [1.359, 10.039, 5.69], [8.41, 9.022, 7.637], [3.289, 8.158, 5.87], [5.456, 6.79, 6.666], [6.014, 3.504, 10.655], [3.045, 9.826, 7.883], [9.927, 9.384, 7.208], [4.441, 6.58, 10.258], [8.284, 3.799, 7.632], [1.692, 0.687, 11.267], [1.892, 6.028, 13.363], [10.483, 0.13, 6.335], [0.542, 5.863, 14.231], [7.74, 1.018, 6.218], [6.879, 6.454, 7.361], [4.402, 2.863, 6.377], [0.426, 1.409, 7.205], [1.817, 1.935, 13.592], [3.821, 6.833, 6.649], [3.861, 0.31, 5.607], [4.66, 2.008, 14.823], [4.789, 2.189, 18.353], [8.003, 7.577, 7.032], [0.567, 2.962, 7.597], [3.082, 6.84, 8.128], [0.838, 4.152, 10.324], [7.867, 2.301, 7.204], [8.279, 9.181, 9.229], [9.19, 0.723, 5.464], [6.716, 6.516, 8.98], [3.444, 5.372, 6.023], [4.472, 10.071, 8.656], [1.948, 3.514, 7.022], [7.86, 0.975, 14.059], [4.066, 10.278, 10.184], [2.856, 9.693, 6.253], [3.792, 10.434, 12.765], [7.844, 5.192, 11.523], [3.395, 5.761, 9.309], [6.48, 8.309, 10.91], [6.168, 2.593, 17.618], [8.104, 3.951, 9.224], [0.556, 2.949, 9.215], [3.469, 4.04, 6.972], [9.952, 1.157, 12.584], [7.447, 10.14, 6.999], [9.003, 7.598, 11.274], [5.291, 2.541, 11.71], [7.498, 6.095, 14.496], [9.232, 6.021, 11.66], [9.827, 5.854, 13.135], [3.98, 4.497, 8.478], [5.157, 0.792, 7.831], [10.202, 5.272, 10.556], [8.071, 10.136, 11.766], [3.314, 0.558, 11.374], [7.414, 4.981, 6.936], [8.035, 8.816, 10.798], [0.827, 4.316, 14.866], [6.716, 6.773, 19.018], [4.77, 3.588, 12.917], [7.505, 9.573, 20.418], [2.132, 4.471, 17.45], [6.133, 0.547, 20.31], [10.094, 7.973, 17.857], [7.596, 6.624, 17.21], [0.664, 10.236, 19.462], [4.809, 6.25, 18.591], [9.301, 3.099, 20.822], [2.206, 9.715, 24.511], [9.194, 2.592, 15.87], [2.204, 3.031, 22.986], [9.654, 4.563, 19.32], [5.703, 8.28, 22.991], [1.007, 6.502, 17.341], [3.954, 6.877, 22.505], [3.432, 10.412, 19.748], [9.205, 9.711, 24.516], [7.454, 9.399, 22.698], [2.203, 1.655, 24.458], [4.309, 9.04, 17.83], [1.867, 1.555, 16.588], [3.956, 0.366, 24.083], [3.954, 8.357, 16.121], [8.484, 8.534, 16.903], [2.204, 6.905, 24.461], [0.454, 9.398, 22.695], [0.457, 6.878, 22.504], [8.805, 0.625, 20.303], [0.454, 4.148, 22.693], [5.704, 3.032, 22.986], [7.455, 0.364, 24.084], [2.202, 4.464, 24.512], [7.453, 6.879, 22.505], [9.859, 4.85, 17.3], [3.953, 1.628, 22.502], [7.455, 5.615, 24.084], [0.457, 1.627, 22.5], [9.204, 3.031, 22.985], [9.138, 8.382, 20.821], [5.706, 4.46, 24.515], [5.964, 8.102, 20.588], [3.954, 5.615, 24.086], [7.456, 1.627, 22.501], [4.125, 1.639, 20.3], [0.455, 5.614, 24.083], [9.205, 6.902, 24.458], [0.302, 1.506, 20.322], [3.955, 4.149, 22.698], [2.127, 8.208, 20.946], [9.204, 8.281, 22.99], [0.127, 2.716, 18.659], [3.958, 9.401, 22.694], [9.204, 1.651, 24.454], [5.917, 4.118, 17.016], [2.206, 8.281, 22.988], [0.642, 3.106, 16.715], [0.455, 0.366, 24.082], [1.986, 7.97, 18.436], [4.006, 5.125, 17.083], [0.434, 6.041, 19.446], [5.704, 9.709, 24.52], [0.17, 6.811, 15.474], [9.205, 4.462, 24.513], [2.199, 2.334, 20.635], [7.398, 2.174, 20.434], [8.826, 10.442, 16.339], [0.458, 8.121, 19.955], [5.706, 1.649, 24.453], [7.455, 4.149, 22.696], [5.702, 6.9, 24.461], [5.635, 3.005, 20.897], [3.885, 8.262, 19.816], [5.392, 6.86, 15.638], [6.23, 1.339, 12.213], [2.996, 0.605, 14.85], [5.874, 7.739, 13.348], [7.303, 8.506, 15.144], [6.634, 3.628, 14.559], [7.435, 8.778, 18.559], [7.488, 2.832, 18.555], [7.924, 5.408, 19.666], [2.211, 10.205, 17.951], [2.277, 9.41, 15.904], [4.779, 9.838, 15.096], [4.121, 4.385, 15.049], [6.781, 1.605, 16.456], [2.882, 6.59, 16.371], [5.911, 9.922, 13.423], [6.525, 7.242, 14.63], [5.176, 3.374, 14.467], [7.894, 4.744, 16.095], [2.512, 4.082, 13.444]]}, "run_times": ["melt and quench of 2 cells with the learned potential PET-MAD, 64 runs (166 atoms): 4,031 to 7,036 s each on 4 vCPUs (AMD EPYC).", "r²SCAN relaxation, 126 runs (166 atoms): 109 to 1,159 s each on 16 vCPUs (AMD EPYC, Intel Xeon).", "HSE06 single point, 4 runs (166 atoms): 487 to 1,197 s each on 16 vCPUs (AMD EPYC, Intel Xeon)."]}